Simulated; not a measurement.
{"formula": "ZrTe2Br5", "space_group": "C2/m", "property": "effective masses", "method": {"name": "r²SCAN+rVV10 without spin–orbit coupling or phonons, as the bare bands' conductivity masses, averaged over each edge's carriers at 300 K", "program": "The DFT code and BoltzTraP2 26.3.1", "known_error": "We have no test on crystals of molecules, whose masses depend strongly on the functional, and whose real carriers often hop as small polarons."}, "notes": ["A carrier's mass is the harmonic mean over directions.", "The distance to the next band is the least at one k-point, among the states within 0.1 eV of the edge.", "Spin–orbit coupling on its heavy atoms can change the masses markedly.", "Coordinates of k are in the reciprocal axes of the conventional cell."], "caution": "The crystal's structure or ground state is in some doubt; see the notes after the results.", "values": {"electron_mass_mₑ": 1.2, "electron_masses_by_direction_mₑ": {"at 6° from the normal to the ab plane": 0.95, "along b": 1.0, "at 6° from a": 2.4}, "electron_density_of_states_mass_mₑ": 1.2, "effective_density_of_conduction_states_at_300_K_per_cm3": 3.1e+19, "conduction_bottom_at": "zone-boundary point k = (1, 0, −0.5)", "distance_to_the_next_conduction_band_eV": 1.01, "hole_mass_mₑ": 2.0, "hole_masses_by_direction_mₑ": {"at 11° from the normal to the ab plane": 1.4, "along b": 1.5, "at 11° from a": 7.7}, "hole_density_of_states_mass_mₑ": 3.2, "effective_density_of_valence_states_at_300_K_per_cm3": 1.4e+20, "valence_top_at": "zone-boundary point k = (0.5, 0.5, 0)", "distance_to_the_next_valence_band_eV": 0.05}, "structure": {"cell": {"a": 13.268, "b": 11.34, "c": 9.547, "beta": 130.52}, "sites": [["Zr", "4g", 0, 0.1857, 0], ["Te", "4h", 0, 0.3335, 0.5], ["Te", "4i", 0.4337, 0, 0.6316], ["Br", "4i", 0.1652, 0, 0.0809], ["Br", "8j", 0.091, 0.164, 0.3385], ["Br", "8j", 0.1807, 0.3313, 0.0997]], "relaxed_in": "r²SCAN+rVV10", "starting_structure": "a calculated one from the Materials Project"}, "ground_state": {"method": "r²SCAN+rVV10", "program": "dft", "energy_above_hull_meV_per_atom": 3, "magnetic_order": "none"}, "notes_on_the_results": {"notes": ["The remaining notes are on the crystal's structure and ground state.", "In our tests on crystals of molecules, so narrow a gap in r²SCAN+rVV10 was typically 25 to 40% narrower than HSE06's."]}, "run_times": {"this_property": ["r²SCAN+rVV10 single point with band energies, 5 runs (16 atoms, 16 k-points): from 10 s (bands at 33 k-points) to 63 s (bands at 320 k-points) on 16 vCPUs (AMD EPYC), summing to 3.3 min.", "BoltzTraP2, band interpolation and Boltzmann transport (16 atoms, 5 bands, 489 irreducible k-points): 4 s on 4 vCPUs (AMD EPYC).", "Together these used 53 vCPU-minutes."]}}